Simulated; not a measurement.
{"formula": "NiI2", "space_group": "R-3m", "property": "relaxed structure and ground state", "method": {"name": "PBEsol", "program": "dft", "in_general": "The crystal is relaxed with density functional theory in a plane-wave PAW code, using PBEsol, a GGA functional, with spin. DFT starts from a learned potential's guess (PET-MAD or PET-OMat) where that lies near the starting structure, and from the starting structure too where the guess goes far. A few collinear magnetic orders are tried wherever a moment survives, and the relaxation keeps the starting symmetry unless such an order lowers it. All this is at 0 K, for perfectly ordered crystals, without zero-point energy, spin–orbit coupling, a Hubbard U or long-range dispersion forces.", "caveats": ["Spin–orbit coupling, which is left out, may narrow or close this gap. In our tests on 207 iodides, pooled over methods from PBE and r²SCAN to hybrids and G₀W₀, it took 0.2 eV off the gap in the median, and up to 0.5."]}, "caution": "Some of these results are doubtful; see the notes after them.", "structure": {"cell": {"a": 3.844, "c": 19.351}, "sites": [["Ni", "3a", 0, 0, 0], ["I", "6c", 0, 0, 0.2564]], "relaxed_in": "PBEsol", "starting_structure": "a calculated one from the Materials Project", "before_relaxation": {"space_group": "R-3m", "cell": {"a": 3.955, "c": 21.024}, "sites": [["Ni", "3a", 0, 0, 0], ["I", "6c", 0, 0, 0.2605]]}}, "values": {"volume_Å3_per_atom": 27.51, "density_g_per_cm3": 6.29, "formation_energy_eV_per_atom": -0.113, "band_gap_eV": 0.21, "least_direct_gap_eV": 0.41, "magnetic_order": "antiferromagnetic", "net_spin_moment_μB_per_formula_unit": 0.0, "largest_atomic_spin_moment_μB": 1.11}, "notes_on_the_results": {"notes": ["Relaxed NiI₂: space group R-3m, 3 atoms in the primitive cell, 27.51 Å³ per atom, 6.29 g/cm³", "Neighbours: Ni has 6 I at 2.67 Å [NiI₆ octahedron]. I has 3 Ni at 2.67 Å. The shortest Ni–Ni distance is 3.84 Å.", "The strongest bonds, judged by their lengths, form layers, and the shortest contact between those is I–I at 4.12 Å.", "Formation energy: −0.113 eV per atom, from ferromagnetic fcc Ni (space group Fm-3m) and solid I₂ (space group Cmce).", "Magnetism: antiferromagnetic, with no net moment. Spins are opposed in 2/3 of the Ni–Ni pairs at 3.84 Å. The spins form (110) layers 1.9 Å apart, two up and two down. The moments within atomic spheres, whose radii are about 0.4 of each atom's shortest bond and so grow with it, are Ni ±1.11, I ±0.06 μB.", "This is the lowest state found from 11 collinear starts. On the structure relaxed from parallel spins, rougher runs with fewer k-points give the states these energies in meV per Ni, by the share of Ni–Ni pairs that are opposed: this order (2/3 at 3.87 Å, 1/3 at 6.70 Å and 1/3 at 6.98 Å), −28; none at 3.87 Å, none at 6.70 Å and all at 6.98 Å, −25; 2/3 at 3.87 Å, 1/3 at 6.70 Å and 2/3 at 6.98 Å, −18.0; parallel, 0. With each relaxed and with the full k-points, this state lies 38 meV per Ni below parallel spins. The list leaves out further states, from +9.9 up.", "By our own fit to the orders' energies, the couplings compete. So a non-collinear order, which this search leaves out, is likely to be lower.", "This order strains the crystal by up to 2.2% and shifts atoms by up to 0.05 Å, which is averaged out in the structure above. Before that averaging, Ni has 6 I (2 at 2.66, 2 at 2.67 and 2 at 2.69 Å).", "Band gap (PBEsol): 0.21 eV, indirect. The least direct gap is 0.41 eV. That is in the zone of the magnetic cell, which is 4 times as large as the crystal's primitive cell and folds its bands. Spin–orbit coupling, which is left out, may narrow or close this gap. In our tests on 207 iodides, pooled over methods from PBE and r²SCAN to hybrids and G₀W₀, it took 0.2 eV off the gap in the median, and up to 0.5."]}, "run_times": {"this_calculation": ["PBEsol single point, 14 runs: from 2 s (3 atoms, 256 k-points, light settings) to 46 s (12 atoms, 64 k-points, spin-polarised, light settings) on 4 vCPUs, summing to 3.5 min.", "PBEsol relaxation, 4 runs (spin-polarised): from 13 s (6 atoms, 256 k-points, 2 steps) to 44 s (6 atoms, 256 k-points, 9 steps) on 4 vCPUs (AMD EPYC), summing to 2.1 min.", "PBEsol relaxation, 3 runs (spin-polarised): from 42 s (12 atoms, 128 k-points, 2 steps) to 4.0 min (12 atoms, 60 k-points, 13 steps) on 16 vCPUs, summing to 5.8 min.", "PBEsol single point with band energies, 3 runs (12 atoms, 128 k-points, spin-polarised): from 29 s (bands at 35 k-points) to 35 s (bands at 59 k-points) on 16 vCPUs (AMD EPYC), summing to 96 s.", "Together these used 2.3 vCPU-hours."]}}